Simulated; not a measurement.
{"formula": "AuAsTe", "space_group": "Pca2_1", "property": "refractive index and optical absorption", "method": {"name": "r²SCAN+rVV10 by independent particles, moved to HSE06's gap, without excitons, local fields, phonons or spin–orbit coupling", "program": "dft", "known_error": "In our tests on 54 crystals with direct gaps over 1.2 eV, it missed the refractive index measured below the gap by 3% on average, while Abbe numbers were about a quarter too high, and absorption near the edge was often only half the measured."}, "notes": ["Local fields would lower the index and the absorption most for light polarised perpendicular to its layers. In our tests on four layered semiconductors, that index less the one within the layers was 0.2 to 0.6 too high, so a large birefringence may be half the real one, and a small one many times too small or of the wrong sign. If p, d or f levels of Au and Te form a band edge, spin–orbit coupling mixes them, which can brighten a weak or forbidden transition, though not one that parity forbids.", "Coordinates of k are in the reciprocal axes of the conventional cell.", "The remaining notes are on the crystal's structure and ground state.", "Without spin–orbit coupling, a narrow gap in r²SCAN+rVV10 of a compound of Sb, Te, Hg or Tl can be too wide as well as too narrow."], "values": {"refractive_index_at_long_wavelengths": 4.34, "electronic_permittivity": 18.9, "refractive_index_at_589_nm": 4.76, "refractive_index_at_589_nm_by_polarisation": {"along a": 3.67, "along b": 5.45, "along c": 5.15}, "birefringence_at_long_wavelengths": 1.184, "birefringence_at_589_nm": 1.786, "abbe_number": null, "onset_of_direct_absorption_at_1_per_μm_eV": 1.0, "onset_above_band_gap_eV": 0.3, "onset_of_direct_absorption_at_10_per_μm_eV": 1.41, "direct_absorption_at_589_nm_per_μm": 71, "efficiency_of_an_ideal_solar_cell_0.5_μm_thick_by_direct_absorption_percent": 18.5}, "structure": {"cell": {"a": 8.308, "b": 6.221, "c": 6.029}, "sites": [["Au", "4a", 0.0042, 0.2318, 0], ["As", "4a", 0.103, 0.1261, 0.3799], ["Te", "4a", 0.1007, 0.636, 0.0986]], "relaxed_in": "r²SCAN+rVV10", "starting_structure": "a calculated one from the Alexandria database"}, "ground_state": {"method": "r²SCAN+rVV10", "program": "dft", "energy_above_hull_meV_per_atom": 33, "magnetic_order": "none"}, "notes_on_the_results": {"notes": ["Every transition is moved up by 0.22 eV, which makes the least direct gap 0.94 eV, as in HSE06. The band gap in HSE06 is 0.69 eV, and without phonons nothing is absorbed between the two.", "The transition across r²SCAN+rVV10's least direct gap, at a point near k = (0, 0.44, 0.37), is weak: its Kane energy 2|p|²/m is 0.36 eV, as a mean over polarisations (1.1 along a, 0.00 along b and 0.00 along c). The first transition at that point whose mean Kane energy is 1 eV or more lies 0.12 eV higher.", "The polarisations' onsets lie close together: their spread, from where one reaches 1 per μm to where all do, is 0.08 eV.", "Up to 8 eV, the mean ε₂, smoothed by 0.1 eV, has a peak of 31 at 2.0 eV.", "Light of 589 nm lies above the direct gap, so the index there is the real part of a complex one, which we haven't tested and which can change fast with the wavelength. The mean index doesn't rise from 656 nm to 486, where it is 5.65 and 3.50, so it has no Abbe number.", "Sunlight (AM1.5G) offers 60.8 mA/cm² above the band gap of 0.69 eV, of which a film 500 nm thick on a mirror, with no reflection at its front, absorbs 48.9 by direct transitions. With only the radiative loss of a perfect absorber with that gap, a film's efficiency would be 18.5%.", "The onsets share the error of HSE06's gap. In our tests on 27 semiconductors to which it gave under 1 eV, HSE06 missed the measured gap by 0.2 eV on average."]}, "run_times": {"this_property": ["HSE06 single point with band energies (12 atoms, 64 k-points, bands at 6 k-points): 97 s on 16 vCPUs (AMD EPYC).", "r²SCAN+rVV10 single point with independent-particle optics, 2 runs (12 atoms, 96 k-points): 72 s (1 k-point for the optics, 19 empty bands) and 28 min (57 empty bands, k·p interpolation between the k-points) on 4 vCPUs (AMD EPYC).", "Together these used 2.4 vCPU-hours."]}}